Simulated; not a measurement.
{"formula": "Sr4IrPd", "space_group": "C2/c", "property": "Mössbauer parameters", "of": {"nucleus": "193Ir"}, "method": {"name": "r²SCAN", "program": "dft", "known_error": "These runs use's own PAW data, which differ from the ground state's."}, "notes": ["Spin–orbit coupling is left out, which can move the gradients at and beside Ir. In our tests it moved some heavy elements' by next to nothing, and Bi's in Bi₂Se₃ by over half."], "structure": {"cell": {"a": 8.844, "b": 13.462, "c": 6.816, "beta": 104.34}, "sites": [["Sr", "8f", 0.0979, 0.1731, 0.0284], ["Sr", "8f", 0.2012, 0.434, 0.4393], ["Ir", "4e", 0, 0.0007, 0.25], ["Pd", "4e", 0, 0.6302, 0.25]], "relaxed_in": "r²SCAN", "starting_structure": "a calculated one from the Alexandria database"}, "values": {"sites": {"Ir": {"isomer_shift_mm_per_s": 1.82, "quadrupole_splitting_mm_per_s": -3.06, "Vzz_1e21_V_per_m2": -19.5, "asymmetry": 0.34, "Vzz_axis": "at 58° to its shortest bond (to Sr)"}}}, "ground_state": {"method": "r²SCAN", "program": "dft", "energy_above_hull_meV_per_atom": 81, "magnetic_order": "none"}, "notes_on_the_results": {"notes": ["The parameters are for atoms at rest. Velocities are for the γ ray of 73 keV. The splitting has the sign of eQVzz, for the ground level's tabulated quadrupole moment Q of +751 mb (Stone, IAEA, INDC(NDS)-0833, 2021).", "By Löwdin's projections in the DFT code, Ir's d orbitals hold 8.30 electrons, and dxy + dx²−y² − (dxz + dyz)/2 − dz² is +0.14, with z along the axis of Vzz. These counts move charge from anions to cations, so they compare only between sites with like neighbours, and to about 0.03 electron. A positive imbalance makes Vzz more positive, but uneven p orbitals, which aren't counted, often outweigh it.", "The isomer shift is against Ir metal, from the density at the nucleus by a straight line that is fitted to the measured shifts of 7 sites. So few sites make the known error itself unsure, and five of them are complex ions, which we calculated in salts of our own choice."]}, "run_times": {"this_property": ["r²SCAN single point with electric field gradients (12 atoms, 480 k-points): 2.1 min on 4 vCPUs (Intel Xeon).", "r²SCAN single point with electric field gradients on a coarser k-mesh as a check (12 atoms, 252 k-points): 1.7 min on 4 vCPUs (Intel Xeon).", "r²SCAN single point (12 atoms, 252 k-points): 22 s on 16 vCPUs (AMD EPYC).", "Together these used 21 vCPU-minutes."]}}